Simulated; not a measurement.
{"formula": "InSnO2F", "space_group": "P4mm", "property": "Raman spectrum", "method": {"name": "harmonic modes at Γ, from force constants by displacements in r²SCAN+rVV10, and Born charges and Raman tensors by perturbation theory in r²SCAN, with Placzek's formula for a powder's areas at 532 nm and 300 K, off resonance", "program": "The DFT code, with our own scripts for the modes, their symmetries and their areas", "known_error": "In our tests on 40 insulators, half of 110 measured Raman lines were met within 1.4%, and nine in ten within 7%; the line of largest area was the one that is measured strongest in 8 of 10 crystals (whose spectra we took from memory), and no efficiency was set against a measured one."}, "notes": ["Strongest means of largest area. Widths aren't calculated, and a narrow line may stand taller.", "Only a few kinds of bond are examined in naming a mode's motion, so it may also stretch others.", "Stability away from Γ wasn't calculated.", "The values leave out spin–orbit coupling.", "The remaining notes are on the crystal's structure and ground state.", "The gap of an oxide of Zn, Cd, In or tetravalent Sn in r²SCAN+rVV10 is often half the real one."], "caution": "Some of these results are doubtful; see the notes after them.", "structure": {"cell": {"a": 3.966, "c": 4.829}, "sites": [["In", "1a", 0, 0, 0], ["Sn", "1b", 0.5, 0.5, 0.3931], ["O", "2c", 0.5, 0, 0.1491], ["F", "1a", 0, 0, 0.5771]], "relaxed_in": "r²SCAN+rVV10", "starting_structure": "a calculated one from the Open Quantum Materials Database"}, "values": {"lines_allowed_by_symmetry": 8, "strongest_line_cm-1": 181, "strongest_line_percent_of_area": 51, "strongest_line_efficiency_1e-9_per_cm_per_sr": 370, "total_efficiency_1e-9_per_cm_per_sr": 730, "lines": [{"frequency_cm-1": 91, "symmetry": "E", "area_percent_of_strongest": 13, "kinetic_energy_and_motion": "Sn 50%, F 28%"}, {"frequency_cm-1": 145, "symmetry": "E", "area_percent_of_strongest": 1, "kinetic_energy_and_motion": "F 60%, In 31%"}, {"frequency_cm-1": 181, "symmetry": "A1", "area_percent_of_strongest": 100, "kinetic_energy_and_motion": "Sn 51%, In 43%"}, {"frequency_cm-1": 267, "symmetry": "E", "area_percent_of_strongest": 3, "kinetic_energy_and_motion": "O 84%"}, {"frequency_cm-1": 304, "symmetry": "B1", "area_percent_of_strongest": 9, "kinetic_energy_and_motion": "O 100%"}, {"frequency_cm-1": 362, "symmetry": "A1", "area_percent_of_strongest": 17, "kinetic_energy_and_motion": "O 70%"}, {"frequency_cm-1": 464, "symmetry": "A1", "area_percent_of_strongest": 52, "kinetic_energy_and_motion": "F 74%, O 19%; stretches In–F"}, {"frequency_cm-1": 607, "symmetry": "E", "area_percent_of_strongest": 1, "kinetic_energy_and_motion": "O 94%; stretches In–O"}], "optical_modes_by_where_symmetry_allows_them": {"Raman": "B1", "Raman and infrared": "3A1 + 4E"}, "mean_electronic_permittivity": 4.49}, "ground_state": {"method": "r²SCAN+rVV10", "program": "dft", "energy_above_hull_meV_per_atom": 100, "magnetic_order": "none"}, "notes_on_the_results": {"notes": ["In the vibration at 181 cm⁻¹, with the largest move of an atom taken as 0.1 Å, the first-order changes of length include +0.04 Å for In–O (2.11 Å long) and +0.04 Å for Sn–O (2.31 Å long).", "With a least direct gap of only 2.62 eV in r²SCAN+rVV10, the Raman strengths are rough, and in our test a gap of 1.2 eV gave ZnO the wrong strongest line. They grow fast as a gap narrows, so any error in the gap shows in them, and a laser of 2.33 eV that is near the real gap, or above it, gives other strengths, by resonance.", "Polar modes are given at their transverse frequencies, with only the Raman area that is scattered within about 15 cm⁻¹ of those. Their longitudinal and oblique waves scatter at other frequencies, up to 646 cm⁻¹, and are left out of the lines, the total and the shares."]}, "run_times": {"this_property": ["r²SCAN+rVV10 finite-difference Γ-point phonons with their ground state (5 atoms, 192 k-points): 28 s on 16 vCPUs (Intel Xeon).", "r²SCAN DFPT permittivity and Born charges with their ground state (5 atoms, 192 k-points, further k-points of its own for the field's response): 58 s on 4 vCPUs (Intel Xeon).", "r²SCAN DFPT Raman tensors and χ⁽²⁾ with their ground state (5 atoms, 180 k-points, 448-point k-mesh for the density and further k-points of its own for the field's response): 19 s on 16 vCPUs (AMD EPYC).", "Together these used 16 vCPU-minutes."]}}